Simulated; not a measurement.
{"formula": "Ca3Mn2O6", "space_group": "I4/mmm", "property": "surface energy and band edges", "of": {"face": "(1 0 3)", "termination": "Ca, with 2 O at 0.62 Å beneath it as cut"}, "method": {"name": "r²SCAN+U (U = 1.7 eV on Mn) on a slab", "program": "dft", "known_error": "Magnets with a gap are untested, and on ten faces of other crystals ionisation energies were on average 0.8 eV too low in r²SCAN and 0.4 eV off in HSE06, and up to 1.7 and 1.1 too low. No slab in those tests had a U."}, "notes": ["The slab was started in the crystal's magnetic order, and no other was tried at the face.", "The band edges are the crystal's own, and leave out the face's states in the gap.", "The moments are sizes, for each element's outermost atoms, however deep those lie. Each is within a sphere whose radius is about 0.4 of its atom's shortest bond, so a change in that bond at the face changes the value by that alone.", "The cut breaks 29.0 Ca–O (2.43 to 2.74 Å) and 4.8 Mn–O (1.88 Å) bonds per nm², for the two new faces together.", "The slab is bare and stoichiometric. A learned potential (PET-OMat) chose its cut and starting positions, from which r²SCAN+U relaxed it, with its middle held. A reconstruction may have been missed.", "The remaining notes are on the crystal's structure and ground state.", "In our tests on oxides, the gap in r²SCAN with a U missed measured ones by 0.5 eV on average, and was about as often too wide as too narrow.", "r²SCAN+U can choose the wrong magnetic order, or give one to a crystal that really has none."], "caution": "Some of these results are doubtful; see the notes after them.", "values": {"surface_energy_J_per_m2": 1.16, "ionisation_energy_eV": 3.52, "electron_affinity_eV": 2.14, "gap_at_face_eV": 0.85, "empty_surface_states_below_conduction_bottom_eV": 0.52, "tensile_surface_stress_averaged_over_directions_N_per_m": 0.0, "outer_atoms_move_out_from_slab_middle_A": {"Ca": -0.42}, "moment_within_spheres_of_topmost_atoms_μB": {"Mn": {"least": 3.08, "greatest": 3.8}}, "their_moment_within_spheres_in_the_crystal_μB": {"Mn": 3.06}}, "structure": {"cell": {"a": 3.733, "c": 19.165}, "sites": [["Ca", "2a", 0, 0, 0], ["Ca", "4e", 0, 0, 0.1854], ["Mn", "4e", 0, 0, 0.4056], ["O", "4e", 0, 0, 0.3014], ["O", "8g", 0, 0.5, 0.0809]], "relaxed_in": "r²SCAN+U (U = 1.7 eV on Mn)", "starting_structure": "a calculated one from the Alexandria database", "slab": {"atoms": 132, "thickness_A": 19.3, "surface_cell": {"a": 7.47, "b": 11.25, "gamma": 80.4}}}, "ground_state": {"method": "r²SCAN+U", "program": "dft", "energy_above_hull_meV_per_atom": 62, "magnetic_order": "antiferromagnetic"}, "notes_on_the_results": {"notes": ["A calculation of the band edges in HSE06 failed.", "In the slab's middle, the orbitals that have a U started from the crystal's own filling. Near its faces they went on from a thinner slab's, which had started from that too. The free atoms were slightly shaken. Some or all of the outer Mn ions ended in another filling than the crystal's. The outer ions' other fillings weren't searched, and one may lie lower.", "Another cut of this face, which the learned potential puts about as low or lower, wasn't calculated to the end or failed a check.", "The remaining notes are on the crystal's structure and ground state.", "Another structure of this formula, one built by analogy in space group R-3c, lies 52 meV per atom below the crystal."]}, "run_times": {"this_property": ["The learned potential PET-OMat, first guess at the structure, which DFT may not use (22 atoms): 15 s on 4 vCPUs (AMD EPYC).", "The learned potential PET-OMat, screening and relaxations of candidate slabs, 4 runs: from 2.4 min (at most 96 atoms, 1 face) to 8.2 min (at most 96 atoms, 9 faces) on 16 vCPUs (AMD EPYC), summing to 16 min.", "r²SCAN+U relaxation in a fixed cell, 15 runs (spin-polarised): from 45 s (22 atoms, 48 k-points, 6 steps) to 11 min (132 atoms, 6 k-points, cell with vacuum, 9 steps) on 16 vCPUs (Intel Xeon), summing to 65 min.", "r²SCAN+U single point, 3 runs (22 atoms, spin-polarised): from 49 s (48 k-points) to 51 s (63 k-points) on 4 vCPUs (Intel Xeon), summing to 2.5 min.", "r²SCAN+U single point, 19 runs (spin-polarised): from 24 s (22 atoms, 120 k-points) to 15 min (132 atoms, 6 k-points, cell with vacuum) on 16 vCPUs (Intel Xeon), summing to 62 min.", "r²SCAN+U single point (132 atoms, 40 k-points, spin-polarised, cell with vacuum): 56 min on 32 vCPUs (Intel Xeon).", "r²SCAN+U single point with band energies, 5 runs (spin-polarised, cell with vacuum): from 5.4 min (66 atoms, 16 k-points, bands at 38 k-points) to 17 min (132 atoms, 12 k-points, bands at 17 k-points) on 16 vCPUs (Intel Xeon), summing to 60 min.", "r²SCAN+U single point with band energies (22 atoms, 36 k-points, bands at 1 k-point, spin-polarised): 24 s on 4 vCPUs (Intel Xeon).", "HSE06 single point with band energies (22 atoms, 36 k-points, bands at 2 k-points, spin-polarised): 68 s on 16 vCPUs (Intel Xeon).", "HSE06 single point (66 atoms, 6 k-points, spin-polarised, cell with vacuum): 1.8 h on 32 vCPUs (Intel Xeon).", "HSE06 single point, 2 runs (44 atoms, 9 k-points, spin-polarised, cell with vacuum): 17 to 50 min each on 16 vCPUs.", "HSE06 single point, unfinished (88 atoms, 6 k-points, spin-polarised, cell with vacuum): 5.0 h on 32 vCPUs (Intel Xeon).", "Together these used 321 vCPU-hours.", "These runs were for 5 cuts of its faces together."]}}